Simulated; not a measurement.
{"formula": "PtCuAl", "space_group": "C2/m", "property": "orbital make-up of the electronic states", "method": {"name": "r²SCAN, with Löwdin's projections of the states", "program": "our DFT code", "known_error": "In our tests on 61 crystals, our DFT code and VASP agreed within 0.05 eV on a centre and 1 point on a share nine times in ten, but another choice of orbitals often changes a share by 10 to 60% of itself, and typically moves a centre by 0.1 eV, or by 0.3 for an early metal's d and 0.7 for a metal's p."}, "notes": ["Our DFT code projects the states on free atoms' orbitals, made orthogonal by Löwdin's method, and our own script averages over energy, so counts and shares are approximate.", "A shell's centre is the mean energy of the middle 80% of its filled states, over all its element's atoms, and its marks are the means around their 10% and 90% points. Its count includes its share of the bonds, so a formally empty shell has one too.", "Energies are from the Fermi level, and states are counted down to −12 eV, or −17 for Al 3p. A shell may have gaps between its marks, so its centre is a mean and needn't be a level. Weight in a distant band can pull a mark far out, and the centre too.", "Densities of states are of both spins, and are converged to about 5%, except beside narrow peaks and in dips. Those at the Fermi level are averaged over about 0.1 eV, so beside a steep edge they take in its tail.", "The rest of the states lies in shells that aren't named, such as most elements' outer s, or in no orbital, as between the atoms. Most metals' empty p shells aren't projected on, so their neighbours' counts and shares take in part of that weight.", "These states are calculated without spin–orbit coupling, which would split Pt 5d."], "structure": {"cell": {"a": 8.147, "b": 3.907, "c": 5.261, "beta": 103.59}, "sites": [["Pt", "4i", 0.33, 0, 0.2002], ["Cu", "2a", 0, 0, 0], ["Cu", "2c", 0, 0, 0.5], ["Al", "4i", 0.342, 0, 0.6932]], "relaxed_in": "r²SCAN", "starting_structure": "a calculated one from the Alexandria database"}, "values": {"filled_shells": {"Pt 5d": {"electrons_per_atom": 9.1, "centre_eV": -4.22, "lower_mark_eV": -6.3, "upper_mark_eV": -2.1}, "Cu 3d": {"electrons_per_atom": 9.7, "centre_eV": -3.31, "lower_mark_eV": -5.0, "upper_mark_eV": -2.2}, "Al 3p": {"electrons_per_atom": 2.4, "centre_eV": -4.72, "lower_mark_eV": -8.4, "upper_mark_eV": -0.9}}, "states_at_the_fermi_level_per_eV_per_atom": 0.34, "mean_states_per_eV_per_atom_in_ranges_from_the_fermi_level": {"−1.5 to 0 eV": 0.31, "−0.3 to 0 eV": 0.36, "0 to 0.3 eV": 0.33, "0 to 1.5 eV": 0.28}, "shares_at_the_fermi_level_percent": {"Al 3p": 33, "Pt 5d": 29, "Cu 3d": 13, "the rest": 25}, "states_at_the_fermi_level_per_eV_per_atom_of_its_element": {"Pt 5d": 0.29, "Cu 3d": 0.13, "Al 3p": 0.34}}, "ground_state": {"method": "r²SCAN", "program": "our DFT code", "energy_above_hull_meV_per_atom": 56, "magnetic_order": "none"}, "notes_on_the_results": {"notes": ["Within 1.5 eV of the Fermi level the density of states, per eV and atom and averaged over about 0.1 eV, is highest (0.38) at the lower end of that range. Within 1.5 eV of the Fermi level it is lowest (0.20) at the upper end of that range."]}, "run_times": {"this_property": ["Our DFT code, r²SCAN single point with density of states (6 atoms, 700 k-points, 4,693-point k-mesh for the density of states): 22 s on 16 vCPUs (AMD EPYC)."]}}